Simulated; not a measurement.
{"formula": "TiNiRhSn", "space_group": "F-43m", "property": "plasma frequency and Fermi velocity", "method": {"name": "r²SCAN", "program": "The DFT code and BoltzTraP2 26.3.1", "known_error": "In our tests on 28 metals, its plasma frequencies missed the measured ones by 13% in the median and were mostly too high, most of all in the magnets Fe and FeSn, at 1.7 and 2.6 times the measured."}, "notes": ["BoltzTraP2 interpolated the bands from 120 irreducible k-points. The sums over the Fermi surface are at 300 K, without spin–orbit coupling. The plasma frequency is Drude's, unscreened. All electrons are taken to have one mean free path λ, which isn't calculated. Correlations that make electrons heavier are left out."], "values": {"plasma_frequency_eV": 3.29, "rms_fermi_velocity_1e5_m_per_s": 2.69, "resistivity_times_mean_free_path_1e-16_ohm_m2": 12.7}, "structure": {"cell": {"a": 6.205}, "sites": [["Ti", "4a", 0, 0, 0], ["Ni", "4c", 0.25, 0.25, 0.25], ["Rh", "4d", 0.75, 0.75, 0.75], ["Sn", "4b", 0.5, 0.5, 0.5]], "relaxed_in": "r²SCAN", "starting_structure": "a calculated one from the Open Quantum Materials Database"}, "ground_state": {"method": "r²SCAN", "program": "dft", "energy_above_hull_meV_per_atom": 88, "magnetic_order": "none"}, "notes_on_the_results": {"notes": ["On their own k-mesh, these sums have 0.86 states per eV and atom at the Fermi level."]}, "run_times": {"this_property": ["r²SCAN single point with band energies, 3 runs (4 atoms, 9×9×9 k-mesh): from 7 s (bands at 56 k-points) to 18 s (bands at 320 k-points) on 4 vCPUs, summing to 39 s.", "BoltzTraP2, band interpolation and Boltzmann transport, 2 runs (4 atoms, 4 bands): 4 s (56 irreducible k-points) and 4 s (120 irreducible k-points) on 4 vCPUs (Intel Xeon).", "Together these used 3.1 vCPU-minutes."]}}